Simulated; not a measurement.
{"formula": "La6CuAu5", "space_group": "Immm", "property": "electric field gradients and quadrupole couplings", "method": {"name": "r²SCAN", "program": "dft", "known_error": "In our tests on 74 crystals, 83 quadrupole couplings of various elements lay typically 10% from the measured ones, and within 25% four times in five, though small ones can be far off."}, "notes": ["Spin–orbit coupling is left out, which can move the gradients at and beside Au. In our tests it moved some heavy elements' by next to nothing, and Bi's in Bi₂Se₃ by over half."], "caution": "Some of these results are doubtful; see the notes after them.", "values": {"sites": null}, "structure": {"cell": {"a": 5.305, "b": 7.521, "c": 15.943}, "sites": [["La", "4g", 0, 0.2472, 0], ["La", "8l", 0, 0.2515, 0.3346], ["Cu", "2b", 0, 0.5, 0.5], ["Au", "2c", 0.5, 0.5, 0], ["Au", "4i", 0, 0, 0.1623], ["Au", "4j", 0.5, 0, 0.3321]], "relaxed_in": "r²SCAN", "starting_structure": "a calculated one from the Alexandria database"}, "ground_state": {"method": "r²SCAN", "program": "dft", "energy_above_hull_meV_per_atom": 64, "magnetic_order": "none"}, "notes_on_the_results": {"notes": ["The gradients are for atoms at rest. Vzz is the tensor's principal value of largest size, in 10²¹ V/m², and η its asymmetry. C_Q is the size of eQVzz/h, for ¹⁹⁷Au, which has spin 3/2 and Q = +547 mb (Stone, IAEA, INDC(NDS)-0833, 2021). A site's number counts its element's sites in the structure's order. None is given as a value, since a gradient at Au didn't settle.", "At Au1, Vzz = −6.33 along b and η = 0.36, so ¹⁹⁷Au has C_Q = 83.8 MHz and its NQR line at 42.8 MHz. A coarser mesh of k-points changes it by 11%.", "At Au2, Vzz = +3.45 along b and η = 0.08, so ¹⁹⁷Au has C_Q = 45.7 MHz and its NQR line at 22.9 MHz. A coarser mesh of k-points changes it by 11%.", "The gradient at Au3 didn't settle, since its Vzz of about −0.57 changes by 0.38 on a coarser mesh of k-points.", "By Löwdin's projections, Au1's d orbitals hold 9.59 electrons, and dxy + dx²−y² − (dxz + dyz)/2 − dz² is 0.00, with z along the axis of Vzz; Au2's d orbitals hold 9.59 electrons, and dxy + dx²−y² − (dxz + dyz)/2 − dz² is 0.00, with z along the axis of Vzz. These counts move charge from anions to cations, so they compare only between sites with like neighbours, and to about 0.03 electron. A positive imbalance makes Vzz more positive, but uneven p orbitals, which aren't counted, often outweigh it.", "Vzz at other sites: La1 +1.63, La2 +1.39, Cu +0.24. Vzz at Cu is unsure, since it changes much with the k-points.", "At another element's site that isn't called unsure, a coarser mesh of k-points may change the gradient by up to a quarter, or by 0.04 × 10²¹ V/m² where it is small."]}, "run_times": {"this_property": ["r²SCAN single point with electric field gradients, 2 runs (12 atoms, 800 eV cutoff): 43 s (576 k-points) and 76 s (320 k-points) on 16 vCPUs.", "r²SCAN single point (12 atoms, 320 k-points): 14 s on 16 vCPUs (AMD EPYC).", "Together these used 35 vCPU-minutes."]}}